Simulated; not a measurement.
{"formula": "Ca6PuO8", "space_group": "Fm-3m", "property": "band gap", "method": {"name": "HSE06, without phonons or spin–orbit coupling", "program": "dft", "known_error": "We have no test on such magnets, and in our tests on four magnetic dioxides of actinides HSE06 missed the measured gap by 0.3 eV on average."}, "notes": ["The least direct gap is taken within one spin.", "Spin–orbit coupling, which is left out, splits a partly filled f shell, and may change this gap markedly.", "The remaining notes are on the crystal's structure and ground state.", "A partly filled 5f shell has several states in r²SCAN, and a calculation can end in one that is up to 0.1 eV per atom above the lowest, with another gap and another ranking of the magnetic orders.", "r²SCAN puts the filled 5f levels of plutonium too high and the empty ones too low, so the real gap may be much wider than r²SCAN's, as it was by 1.5 to 2 eV in our tests of three dioxides.", "r²SCAN can choose the wrong magnetic order, or give one to a crystal that really has none."], "caution": "The crystal's structure or ground state is in some doubt; see the notes after the results.", "structure": {"cell": {"a": 9.648}, "sites": [["Ca", "24d", 0, 0.25, 0.25], ["Pu", "4a", 0, 0, 0], ["O", "8c", 0.25, 0.25, 0.25], ["O", "24e", 0.2286, 0, 0]], "relaxed_in": "r²SCAN", "starting_structure": "a calculated one from the Alexandria database"}, "values": {"band_gap_eV": 3.61, "gap_type": "indirect", "valence_top_at": "Γ", "conduction_bottom_at": "L", "least_direct_gap_eV": 3.7, "least_direct_gap_at": "L", "band_gap_with_spin_orbit_eV": null}, "ground_state": {"method": "r²SCAN", "program": "dft", "energy_above_hull_meV_per_atom": 76, "band_gap_eV": 1.14, "band_gap_with_spin_orbit_eV": 0.89, "magnetic_order": "ferromagnetic", "kind_of_order_is_decided_in_this_method": false}, "notes_on_the_results": {"notes": ["Both edges belong to the majority spin.", "HSE06 with spin–orbit coupling isn't set up here for magnets. The change that the coupling makes in r²SCAN would leave a gap of 3.36 eV, but what it does to this partly filled shell there needn't hold in HSE06.", "The remaining notes are on the crystal's structure and ground state.", "The ground state's moments on plutonium are the spins alone, without the orbital moments that spin–orbit coupling brings. The real moments on plutonium, and their order, may be quite different, or they may vanish.", "The magnetic order is undecided, since the lowest states are too close to rank with confidence.", "The gap depends on the order: in r²SCAN and on the same k-points, another state, with opposed spins and no net moment, has a gap that is 0.15 eV wider."]}, "run_times": {"this_property": ["HSE06 single point with band energies, 2 runs (15 atoms, 3×3×3 k-mesh, bands at 3 k-points, spin-polarised): 58 to 59 s each on 16 vCPUs (Intel Xeon).", "PBEsol+U single point, 2 runs (15 atoms, 16 k-points, spin-polarised): 6 s each on 4 vCPUs (Intel Xeon).", "PBEsol+U search for the lowest filling of the orbitals (15 atoms, 16 k-points, spin-polarised, light settings): 35 s on 4 vCPUs (Intel Xeon).", "Together these used 34 vCPU-minutes."]}}